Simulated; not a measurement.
{"formula": "LiPaVS4", "space_group": "Imma", "property": "magnetic ground state among collinear orders", "method": {"name": "r²SCAN", "program": "dft", "known_error": "On insulators without a U in our tests, it told rightly whether a magnet has a net moment or is an antiferromagnet in 124 of 135, missed measured ordered moments by 0.4 μB on average, and gave an order to 9 of 22 that really have none. Its competing phases and elements may have used any of our builds. Put on one zero, their energies agreed within 0.13 meV per atom in nine of ten, but about one magnetic run in fifty ended in another state."}, "notes": ["The moments are spins alone, and a site's is that within a sphere whose radius is about 0.4 of its atom's shortest bond.", "The values with spin–orbit coupling rest on a further run, with no atom moved and the spins started along c. All the others leave it out.", "Few compounds of Pa have been made, so a missing competing phase is likelier than usual.", "With spin–orbit coupling a gap in r²SCAN is usually too narrow, so it needn't be nearer the real one than the gap without."], "caution": "Some of these results are doubtful; see the notes after them.", "values": {"magnetic_order": "antiferromagnetic", "kind_of_order_is_decided_in_this_method": true, "net_moment_μB_per_formula_unit": 0.0, "site_moments_μB": {"V": [2.17, -2.17]}, "with_spin_orbit": {"sizes_of_spin_moments_μB": {"V": 2.17}}, "without_it_on_the_same_k_points": {"sizes_of_spin_moments_μB": {"V": 2.17}}, "list_of_orders": [{"order": "the ground state's order (spins opposed in all of the V–V pairs at 3.72 Å and all at 6.43 Å)", "energy_meV_per_magnetic_atom": -14.4}, {"order": "spins opposed in all of the V–V pairs at 3.72 Å and half at 6.43 Å", "energy_meV_per_magnetic_atom": -11.9}, {"order": "spins opposed in all of the V–V pairs at 3.72 Å and none at 6.43 Å", "energy_meV_per_magnetic_atom": -9.0}, {"order": "spins opposed in half of the V–V pairs at 3.72 Å and half at 6.43 Å", "energy_meV_per_magnetic_atom": -3.1}, {"order": "parallel spins", "energy_meV_per_magnetic_atom": 0}]}, "structure": {"cell": {"a": 7.305, "b": 8.141, "c": 10.044}, "sites": [["Li", "4e", 0, 0.25, 0.6525], ["Pa", "4a", 0, 0, 0], ["V", "4c", 0.25, 0.25, 0.25], ["S", "8h", 0, 0.036, 0.2577], ["S", "8i", 0.2396, 0.25, 0]], "relaxed_in": "r²SCAN", "starting_structure": "a calculated one from the Alexandria database"}, "ground_state": {"method": "r²SCAN", "program": "dft", "energy_above_hull_meV_per_atom": 0}, "notes_on_the_results": {"notes": ["By their coarse meshes of k-points, the list's energies can be several meV off.", "Spins are opposed in all of the V–V pairs at 3.65 Å. The spins form alternating (101) layers, 3.0 Å apart.", "This is the lowest state found from nine collinear starts. The list's distances and energies, per V, are from rougher runs with fewer k-points, on the structure relaxed from parallel spins. With the two compared states relaxed and with the full k-points, this state lies 22 meV per V below parallel spins. The list leaves out further states, from +7.0 up.", "Without a U, the gap in r²SCAN of a compound with moments on an open d shell can be several times too narrow."]}}